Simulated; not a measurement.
{"formula": "C16H12BrNO3", "space_group": "P-1", "property": "effective masses", "method": {"name": "r²SCAN+rVV10 without spin–orbit coupling or phonons, as the bare bands' conductivity masses, averaged over each edge's carriers at 300 K", "program": "The DFT code and BoltzTraP2 26.3.1"}, "notes": ["A carrier's mass is the harmonic mean over directions.", "The distance to the next band is the least at one k-point, among the states within 0.1 eV of the edge.", "A density-of-states mass gives the effective density of states at 300 K, and can lie under the conductivity mass where a band isn't parabolic.", "Values are capped at 50 mₑ. A heavier mass is only rough, and the interpolation's noise can make it far too light.", "Coordinates of k are in the reciprocal axes of the conventional cell.", "The remaining notes are on the crystal's structure and ground state.", "In a crystal of molecules, the gap in r²SCAN+rVV10 was typically 35 to 45% narrower than by G₀W₀ in our tests."], "values": {"electron_mass_mₑ": 11, "electron_masses_by_direction_mₑ": {"at 9° from [110]": 5.7, "at 14° from [1−10]": 12, "at 2° from the normal to the ab plane": "over 50"}, "electron_density_of_states_mass_mₑ": 9.4, "effective_density_of_conduction_states_at_300_K_per_cm3": 7.3e+20, "conduction_bottom_at": "near k = (0.24, −0.35, 0.24)", "distance_to_the_next_conduction_band_eV": 0.04, "hole_mass_mₑ": 24, "hole_masses_by_direction_mₑ": {"at 10° from b": 9.5, "at 19° from a": "over 50", "at 19° from the normal to the ab plane": "over 50"}, "hole_density_of_states_mass_mₑ": 11, "effective_density_of_valence_states_at_300_K_per_cm3": 9.1e+20, "valence_top_at": "zone-boundary point k = (0, 0.5, 0)", "distance_to_the_next_valence_band_eV": 0.36}, "structure": {"cell": {"a": 6.955, "b": 7.633, "c": 13.038, "alpha": 99.51, "beta": 101.24, "gamma": 96.59}, "sites": [["C", "2i", 0.0172, 0.1052, 0.3265], ["C", "2i", 0.0412, 0.77, 0.0203], ["C", "2i", 0.072, 0.9554, 0.3669], ["C", "2i", 0.0702, 0.6819, 0.924], ["C", "2i", 0.078, 0.1649, 0.6171], ["C", "2i", 0.0928, 0.4127, 0.1513], ["C", "2i", 0.1455, 0.2354, 0.9558], ["C", "2i", 0.179, 0.8653, 0.6937], ["C", "2i", 0.2376, 0.4012, 0.5672], ["C", "2i", 0.276, 0.1379, 0.6366], ["C", "2i", 0.2838, 0.4173, 0.1315], ["C", "2i", 0.3075, 0.329, 0.0327], ["C", "2i", 0.3272, 0.9862, 0.673], ["C", "2i", 0.3969, 0.285, 0.602], ["C", "2i", 0.4229, 0.6079, 0.317], ["C", "2i", 0.4602, 0.51, 0.2142], ["H", "2i", 0.069, 0.6376, 0.4578], ["H", "2i", 0.0671, 0.4828, 0.2256], ["H", "2i", 0.1317, 0.2012, 0.3122], ["H", "2i", 0.164, 0.1679, 0.8792], ["H", "2i", 0.2169, 0.6836, 0.9076], ["H", "2i", 0.2265, 0.9396, 0.3891], ["H", "2i", 0.2171, 0.7462, 0.7231], ["H", "2i", 0.3151, 0.6986, 0.3], ["H", "2i", 0.3529, 0.5083, 0.3556], ["H", "2i", 0.4548, 0.3339, 0.0165], ["H", "2i", 0.4785, 0.9584, 0.6824], ["H", "2i", 0.46, 0.6929, 0.5115], ["O", "2i", 0.2676, 0.5372, 0.5292], ["O", "2i", 0.3706, 0.4965, 0.7982], ["O", "2i", 0.4594, 0.2103, 0.5088], ["N", "2i", 0.0607, 0.3228, 0.5764], ["Br", "2i", 0.2689, 0.8975, 0.1211]], "relaxed_in": "r²SCAN+rVV10", "starting_structure": "a measured one from the Crystallography Open Database"}, "ground_state": {"method": "r²SCAN+rVV10", "program": "dft", "energy_above_hull_meV_per_atom": 248, "magnetic_order": "none"}, "notes_on_the_results": {"notes": ["Electrons, whose edge lies at a point near k = (0.24, −0.35, 0.24): 5.67 mₑ at 9° from [110], 12.3 at 14° from [1−10] and 160 at 2° from the normal to the ab plane, with a harmonic mean of 11.3. Their density-of-states mass, with all bands and valleys, is 9.43 mₑ. At the edge's own wavevector, the next band lies 0.30 eV higher. Among the states within 0.1 eV of the edge, that vertical distance falls to about 0.04 eV.", "Holes, whose edge lies at the zone-boundary point k = (0, 0.5, 0): 9.46 mₑ at 10° from b, 78 at 19° from a and 130 at 19° from the normal to the ab plane, with a harmonic mean of 23.7. Their density-of-states mass, with all bands and valleys, is 11.0 mₑ. At the edge's own wavevector, the next band lies 0.40 eV lower. Among the states within 0.1 eV of the edge, that vertical distance falls to about 0.36 eV."], "on_the_method": {"known_error": "We have no test on crystals of molecules or on bands as narrow as its electrons' and holes', whose masses depend strongly on the functional, and whose real carriers often hop as small polarons."}}, "run_times": {"this_property": ["r²SCAN+rVV10 single point with band energies, 5 runs (66 atoms, 18 k-points): from 20 s (bands at 1 k-point) to 2.1 min (bands at 320 k-points) on 16 vCPUs (Intel Xeon), summing to 7.0 min.", "BoltzTraP2, band interpolation and Boltzmann transport (66 atoms, 4 bands, 286 irreducible k-points): 3 s on 4 vCPUs (Intel Xeon).", "Together these used 1.9 vCPU-hours."]}}